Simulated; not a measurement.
{"formula": "KLiMnBr4", "space_group": "P2_1/m", "property": "relaxed structure and formation energy", "method": {"name": "r²SCAN+U+rVV10 (U = 1.7 eV on Mn)", "program": "dft", "known_error": "On oxides and halides with a U in our tests, it missed measured formation enthalpies by 0.03 eV per atom and volumes by 2% on average. Its competing phases and elements may have used any of our builds. Put on one zero, their energies agreed within 0.13 meV per atom in nine of ten, but about one magnetic run in fifty ended in another state."}, "notes": ["The hull is built from a list of measured and predicted phases of these elements, in the same method. Most of those were relaxed by a learned potential and then loosely by DFT, which in a few left the potential's cell as it was.", "The energies of the metals with a U, and of O₂, F₂ and Cl₂, each have a shift that is fitted to measured formation enthalpies.", "A label such as Br1 counts that element's sites, in the structure's order.", "The formation energy is relative to bcc K, bcc Li, Mn's fitted energy and solid Br₂.", "Our list of phases has no other structure of this formula, so none was compared.", "In our tests on five chlorides and bromides, the gap in r²SCAN with a U was up to 1.5 eV too narrow.", "r²SCAN+U+rVV10 can choose the wrong magnetic order, or give one to a crystal that really has none."], "caution": "Some of these results are doubtful; see the notes after them.", "values": {"formation_energy_eV_per_atom": -1.544, "energy_above_hull_meV_per_atom": 74, "band_gap_eV": 4.12, "gap_is_direct": true, "least_direct_gap_eV": 4.12, "density_g_per_cm3": 3.41, "volume_Å3_per_atom": 29.24, "magnetic_order": "antiferromagnetic", "kind_of_order_is_decided_in_this_method": true, "net_moment_μB_per_formula_unit": 0.0, "dimensions_of_bonding": 3, "is_polar": false, "nearest_neighbours_Å": {"Mn–Br": 2.5, "Li–Br": 2.51, "K–Br": 3.25}, "neighbours": {"K": "9 Br (6 at 3.25 to 3.43 and 3 at 3.85 to 3.88 Å) and 1 Li at 3.67 Å", "Li": "4 Br (1 at 2.51 and 3 at 2.56 Å) [LiBr₄, with angles of 92, 100, 105 and 126°]", "Mn": "4 Br (1 at 2.50, 2 at 2.53 and 1 at 2.56 Å) [MnBr₄, with angles of 94, 100, 102 and 127°]", "Br1": "1 Mn at 2.50 Å, 1 Li at 2.51 Å and 1 K at 3.25 Å", "Br2": "1 Li at 2.56 Å, 1 Mn at 2.56 Å and 4 K (1 at 3.34, 1 at 3.85 and 2 at 3.88 Å)", "Br3": "1 Mn at 2.53 Å, 1 Li at 2.56 Å and 2 K at 3.34 and 3.43 Å"}, "shortest_distances_of_other_pairs_Å": {"Li–Mn": 3.26}, "lowest_mixture_of_other_formulas": [{"formula": "KMnBr3", "space_group": "Pnma", "share_of_atoms": 0.714, "formation_energy_eV_per_atom": -1.572, "structure_is_from": "the Materials Project"}, {"formula": "LiBr", "space_group": "Fm-3m", "share_of_atoms": 0.286, "formation_energy_eV_per_atom": -1.736, "structure_is_from": "the Materials Project"}], "energy_above_that_mixture_meV_per_atom": 74}, "structure": {"cell": {"a": 6.56, "b": 7.445, "c": 8.567, "beta": 101.91}, "sites": [["K", "2e", 0.2097, 0.25, 0.0674], ["Li", "2e", 0.3029, 0.25, 0.6597], ["Mn", "2e", 0.7978, 0.25, 0.6518], ["Br", "2e", 0.485, 0.25, 0.4292], ["Br", "2e", 0.6196, 0.25, 0.8916], ["Br", "4f", 0.0633, 0.0017, 0.7254]], "relaxed_in": "r²SCAN+U+rVV10 (U = 1.7 eV on Mn)", "before_relaxation": {"source": "a calculated one from the Alexandria database", "space_group": "P2_1/m", "cell": {"a": 6.555, "b": 8.975, "c": 8.69, "beta": 102.12}, "sites": [["K", "2e", 0.1729, 0.25, 0.1023], ["Li", "2e", 0.2855, 0.25, 0.6908], ["Mn", "2e", 0.7768, 0.25, 0.6986], ["Br", "2e", 0.4804, 0.25, 0.4686], ["Br", "2e", 0.5974, 0.25, 0.9286], ["Br", "4f", 0.0373, 0.041, 0.7421]]}}, "notes_on_the_results": {"notes": ["DFT reaches this structure both by itself and after a learned potential has taken the relaxation's first steps. No distortion of lower symmetry was looked for, except any that an order of spins or orbitals brings, so the crystal may be unstable against one.", "The crystal's relaxation moved far from the starting structure.", "Through its 4 Br, Li shares edges with 2 Mn. Through its 4 Br, Mn shares edges with 2 Li. That count leaves out K.", "Occupations of the d shells' natural orbitals, out of 1 for each spin, with U = 1.7 eV on Mn: Mn, majority 1.00 × 4, 0.99 and minority 0.09, 0.08, 0.05, 0.04, 0.03.", "The band gap is direct, at Γ."]}, "run_times": {"relaxation_and_ground_state": ["The learned potential PET-OMat, first guess at the structure, which DFT may not use (14 atoms): 10 s on 4 vCPUs (AMD EPYC).", "r²SCAN+U+rVV10 single point, 5 runs (14 atoms, spin-polarised): from 14 s (24 k-points, light settings) to 25 s (20 k-points) on 4 vCPUs (Intel Xeon), summing to 96 s.", "r²SCAN+U+rVV10 single point, 18 runs (spin-polarised): from 5 s (14 atoms, 24 k-points) to 25 s (28 atoms, 30 k-points, light settings) on 16 vCPUs, summing to 4.3 min.", "r²SCAN+U+rVV10 relaxation, 4 runs (14 atoms, spin-polarised): from 6 s (18 k-points, 2 steps) to 31 s (20 k-points, 10 steps) on 16 vCPUs, summing to 73 s.", "r²SCAN+U+rVV10 single point with band energies, 2 runs (14 atoms, 90 k-points, spin-polarised): 29 s (bands at 21 k-points) and 1.7 min (bands at 84 k-points) on 16 vCPUs (Intel Xeon).", "Together these used 2.2 vCPU-hours."]}}